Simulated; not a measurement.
{"formula": "Sm2Co5Ga2", "space_group": "R-3m", "property": "surface energy and work function", "of": {"face": "(1 0 -1 1)", "terminations": ["Sm, with Co at 0.22 Å beneath it as cut", "Co, with Sm at 0.14 Å beneath it as cut"]}, "method": {"name": "r²SCAN on a slab", "program": "our DFT code", "known_error": "In our r²SCAN tests on four faces of Fe and Ni, work functions were 0.25 to 1.0 eV too low, and Fe's mean surface energy matched measurement; other magnets' are untested."}, "notes": ["The slab was started in the crystal's magnetic order, and no other was tried at the face.", "The surface stress is rough: in our test on one face of a metal, it went from 0.8 to 1.9 N/m with the mesh and the thickness.", "The moments are sizes, for each element's outermost atoms, however deep those lie. Each is within a sphere whose radius is about 0.4 of its atom's shortest bond, so a change in that bond at the face changes the value by that alone.", "The slab's two sides differ, so its energy and stress are their means, and any pair of numbers is in the order of the terminations.", "The slab is bare and stoichiometric. A learned potential (PET-OMat) chose its cut and starting positions, from which r²SCAN relaxed it, with its middle held. A reconstruction may have been missed, and no other thickness was tried.", "The remaining notes are on the crystal's structure and ground state.", "Sm is calculated as trivalent, with its 4f electrons held in the core, so their moment and levels are left out. Its PAW file is pslibrary's, regenerated with an added f projector that was set by agreement with VASP.", "r²SCAN puts the magnetic metals Cr, Fe and Co too low in energy beside many of their compounds, so one that has been made can seem unstable, most of all where that element is among its competing phases.", "r²SCAN can give a metal moments that are too large, or that the real one lacks, and can choose the wrong order."], "structure": {"cell": {"a": 5.216, "c": 35.231}, "sites": [["Sm", "6c", 0, 0, 0.3526], ["Sm", "6c", 0, 0, 0.4505], ["Co", "3a", 0, 0, 0], ["Co", "9d", 0.5, 0, 0.5], ["Co", "18h", 0.1645, 0.8355, 0.9443], ["Ga", "6c", 0, 0, 0.1119], ["Ga", "6c", 0, 0, 0.2231]], "relaxed_in": "r²SCAN", "starting_structure": "a calculated one from the Materials Project", "slab": {"atoms": 54, "thickness_A": 13.4, "surface_cell": {"a": 5.22, "b": 12.12, "gamma": 102.4}}}, "values": {"mean_surface_energy_J_per_m2": 1.54, "work_function_eV": [2.86, 3.4], "mean_tensile_surface_stress_averaged_over_directions_N_per_m": 1.2, "outer_atoms_move_out_from_slab_middle_A": [{"Sm": -0.09}, {"Co": -0.37}], "moment_within_spheres_of_topmost_atoms_μB": [{"Co": 1.85}, {"Co": 1.9}], "their_moment_within_spheres_in_the_crystal_μB": [{"Co": 1.3}, {"Co": 1.46}]}, "ground_state": {"method": "r²SCAN", "program": "our DFT code", "energy_above_hull_meV_per_atom": 105, "magnetic_order_without_4f_moments": "ferrimagnetic"}, "notes_on_the_results": {"notes": ["The cut breaks 29.1 Sm–Co (2.91 to 3.39 Å), 9.7 Co–Co (2.61 to 2.64 Å), 9.7 Sm–Ga (3.02 Å), 6.5 Co–Ga (2.45 to 2.49 Å), 4.9 Sm–Sm (3.30 to 3.45 Å) and 3.2 Ga–Ga (3.01 Å) bonds per nm², for the two new faces together.", "Another cut of this face gives 1.59 J/m², as the mean of its two sides."]}, "run_times": {"this_property": ["The learned potential PET-OMat, first guess at the structure, which DFT may not use (18 atoms): 7 s on 4 vCPUs (Intel Xeon).", "The learned potential PET-OMat, screening and relaxations of candidate slabs, 4 runs (at most 96 atoms): from 36 s (1 face) to 2.7 min (13 faces) on 16 vCPUs (Intel Xeon), summing to 4.8 min.", "Our DFT code, r²SCAN relaxation in a fixed cell, 5 runs (spin-polarised, cell with vacuum): from 70 s (18 atoms, 49 k-points, 4 steps) to 17 min (54 atoms, 21 k-points, 6 steps) on 16 vCPUs, summing to 43 min.", "Our DFT code, r²SCAN single point, 9 runs (spin-polarised): from 56 s (18 atoms, 121 k-points, cell with vacuum) to 16 min (36 atoms, 396 k-points) on 16 vCPUs, summing to 71 min.", "Together these used 32 vCPU-hours.", "These runs were for 5 cuts of its faces together."]}}